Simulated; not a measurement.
{"formula": "GeSiS4", "space_group": "I-4", "property": "doping limits", "method": {"name": "r²SCAN supercells of the charged native defects, at one k-point, corrected for their size, and set against HSE06's band edges", "program": "VASP 6.6.1, with our DFT code for the band edges and the permittivity, and pydefect 0.10.1 for the correction", "known_error": "Where two crystals' limits differed by 0.75 eV or more, the one with the lower value had reached the higher measured carrier density in 26 of 26 p-type pairs, mostly against three oxides, and 36 of 47 n-type ones, and in wide gaps the limits can be too hopeful by 0.7 eV or more."}, "notes": ["A limit is the Fermi level at which the first of these native defects costs nothing, and says nothing of whether a dopant dissolves or is shallow.", "The remaining notes are on the crystal's structure and ground state.", "The gap in r²SCAN is typically 20 to 30% too narrow, by our tests."], "values": {"host_band_gap_eV": 3.58, "p_type_limit_above_valence_band_eV": 0.22, "n_type_limit_below_conduction_band_eV": 0.44, "growth_for_these_limits": "the best for each doping"}, "structure": {"cell": {"a": 5.616, "c": 8.853}, "sites": [["Ge", "2a", 0, 0, 0], ["Si", "2c", 0, 0.5, 0.25], ["S", "8g", 0.223, 0.2591, 0.1288]], "relaxed_in": "r²SCAN", "starting_structure": "a calculated one from the Alexandria database"}, "ground_state": {"method": "r²SCAN", "program": "our DFT code", "energy_above_hull_meV_per_atom": 9, "magnetic_order": "none"}, "notes_on_the_results": {"notes": ["The limits are from vacancies of Ge, Si and S; interstitial Ge, Si and S; the antisites S on Si, S on Ge, Si on S, Ge on S and Ge on Si. Net charges are in brackets, with any spin. With its electrons paired, each is taken at its usual charges. Unpaired electrons are tried where one of those states has a level for them. A listed state needn't be the defect's stable one anywhere in the gap, and at a high charge may include carriers that the host traps beside it. The supercell has 48 atoms, and its images lie 11.2 Å apart. There, at one mean-value k-point, away from Γ, VASP relaxed 32 defect structures with PBEsol, and then, with r²SCAN, each defect's best at each charge that it held. A relaxation stops, often at its first step in the second functional, once it is predicted to gain under 4 meV more in the first or 8 meV in the second, and that gain is counted. One that runs out of steps may have up to 50 meV left. The size correction (after Kumagai and Oba) uses a static permittivity of 7.2 to 8.6 by axis.", "Aligned by the mean electrostatic potential, HSE06's valence-band top lies 0.46 eV below r²SCAN's, and its conduction-band bottom 0.30 eV above r²SCAN's, whose gap is 2.82 eV with the supercell's settings. The chemical potentials are bounded by the crystal's competing phases, calculated in our DFT code with r²SCAN at 0 K. Any lower form of its own formula is ignored. These energies put the crystal 9 meV per atom above its competing phases of other formulas, which is within the functional's error, so it is taken as level with them, which narrows the chemical potentials' range or fixes them.", "p-type limit: 0.22 eV, counted from the valence-band top into the gap. With the Fermi level there, interstitial Ge (2+) costs nothing. This is with chemical potentials, counted from the elements at 0 K, of −1.21 eV for Ge, −2.28 eV for Si and 0.00 eV for S, in equilibrium with elemental S, solid GeS₂ from the Materials Project and solid SiS₂ from the Materials Project.", "In that growth, with the Fermi level at the valence-band top, the formation energies, in the order in which the donors would pin it, are −0.45 eV for interstitial Ge (2+), −0.38 eV for interstitial Ge (3+, spin 1/2), −0.29 eV for interstitial Ge (4+), −0.05 eV for the S vacancy (2+), 0.04 eV for interstitial Si (4+), 0.76 eV for interstitial Si (3+, spin 1/2), 0.58 eV for S on Si (2+), 0.72 eV for S on Ge (2+), 1.44 eV for the S vacancy (+, spin 1/2), 1.45 eV for S on Si (+, spin 1/2) and 1.47 eV for S on Ge (+, spin 1/2). Where a defect costs more at a greater charge, by these energies it never takes that charge with the Fermi level in the gap. Interstitial Ge (2+) has 6 S at 2.57 to 2.97 Å.", "n-type limit: 0.44 eV, counted from the conduction-band bottom into the gap. With the Fermi level there, Ge on Si (2−) costs nothing. This is in the same growth.", "In that growth, with the Fermi level at the conduction-band bottom, the formation energies, in the order in which the acceptors would pin it, are −0.89 eV for Ge on Si (2−), 0.17 eV for the Ge vacancy (4−), 0.26 eV for the Ge vacancy (3−, spin 1/2), 0.52 eV for the Si vacancy (4−), 0.45 eV for the Si vacancy (3−, spin 1/2), 0.78 eV for the S vacancy (2−), 1.12 eV for interstitial S (2−), 2.19 eV for Ge on S (3−, spin 1/2), 1.94 eV for Ge on S (2−), 1.20 eV for the S vacancy (−, spin 1/2), 3.59 eV for Si on S (3−, spin 1/2), 3.41 eV for Si on S (2−), 1.88 eV for interstitial S (−, spin 1/2) and 4.42 eV for Si on S (−, spin 1/2). Where a defect costs more at a greater charge, by these energies it never takes that charge with the Fermi level in the gap. For a lower form of interstitial S (2−) there is only a rough estimate from PBEsol, by which it would pin the Fermi level later. Ge on Si (2−) has 4 S at 2.22 Å, where Si had 4 S at 2.13 Å.", "HSE06 often falls short in a gap this wide. DD-RSH-CAM, a hybrid whose exact exchange follows the crystal's screening in r²SCAN, puts the band edges 4.3 eV apart, by our DFT code and without spin–orbit coupling. With its edges in place of HSE06's, the same defects would give a p-type limit of 0.56 eV and an n-type limit of 0.86 eV. In our tests on four oxides and nitrides, published n-type limits lay within about 0.2 eV of DD-RSH-CAM's, and three p-type ones between the two hybrids'.", "Ge on S (−) and Ge on Si (−) are left out, since each doesn't hold that charge here, and gives electrons to the conduction band or to distant atoms. Whether a defect holds a charge was tested only in PBEsol or r²SCAN, so a state that is left out might be held with the Fermi level between r²SCAN's band edge and HSE06's."]}, "run_times": {"this_property": ["Our DFT code, r²SCAN single point (6 atoms, 4×4×4 k-mesh): 13 s on 4 vCPUs (AMD EPYC 7571).", "Our DFT code, HSE06 single point with band energies (6 atoms, 4×4×4 k-mesh, bands at 2 k-points): 17 s on 16 vCPUs (AMD EPYC).", "Our DFT code, r²SCAN single point with band energies (6 atoms, 5×5×5 k-mesh, bands at 4 k-points): 7 s on 4 vCPUs (AMD EPYC).", "Our DFT code, r²SCAN DFPT Γ-point phonons, permittivity and Born charges with their ground state (6 atoms, 4×4×4 k-mesh, further k-points of its own for the field's response): 29 s on 4 vCPUs (Intel Xeon Platinum 8488C).", "pydefect, finite-size charge corrections, 57 runs: 1 to 3 s each on 4 vCPUs, summing to 1.8 min.", "Our DFT code, r²SCAN DFPT permittivity and Born charges with their ground state (6 atoms, 4×4×4 k-mesh, further k-points of its own for the field's response): 15 s on 4 vCPUs (AMD EPYC).", "Our DFT code, RPA@r²SCAN dielectric matrix at one q-point with its ground state (6 atoms, 4 k-points, 1,253 empty bands, 150 eV screening cutoff): 12 s on 16 vCPUs (AMD EPYC).", "Our DFT code, DD-RSH-CAM single point (6 atoms, 4×4×4 k-mesh): 25 s on 16 vCPUs (Intel Xeon).", "Our DFT code, DD-RSH-CAM's screened stand-in single point with band energies (6 atoms, 4×4×4 k-mesh, bands at 2 k-points): 14 s on 16 vCPUs (AMD EPYC).", "Its runs, timed or not, include those on the perfect crystal, and any on an element, but not those behind its hull of competing phases."]}}